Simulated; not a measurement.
{"formula": "BaPt2Sb2", "space_group": "C2/m", "property": "relaxed structure and formation energy", "method": {"name": "r²SCAN+rVV10", "program": "our DFT code"}, "notes": ["A learned potential took the relaxation's first steps, and DFT finished it. No distortion of lower symmetry was looked for, except any that an order of spins or orbitals brings, so the crystal may be unstable against one.", "The values with spin–orbit coupling rest on a further run, with no atom moved. All the others leave it out. In our tests on six compounds, our DFT code and VASP differed by 0.01 eV per atom on average in the coupling's effect on the formation energy.", "The hull is built from a list of measured and predicted phases of these elements, in the same method. Most of those were relaxed by a learned potential and then loosely by DFT, which in a few left the potential's cell as it was.", "In our tests the cohesive energies of 22 transition metals missed by 0.4 eV per atom on average, and a compound carries its elements' errors in proportion.", "The states at the Fermi level are averaged over about 0.1 eV.", "A crystal with this formula and space group has been made, but this one began from another, predicted structure, and needn't have the same arrangement of atoms.", "The formation energy is relative to bcc Ba, fcc Pt and rhombohedral Sb."], "values": {"formation_energy_eV_per_atom": -0.853, "energy_above_hull_meV_per_atom": 41, "cohesive_energy_eV_per_atom": 4.87, "band_gap_eV": 0.0, "states_at_fermi_level_per_eV_per_atom": 0.49, "unenhanced_sommerfeld_coefficient_mJ_per_K2_per_mol_of_atoms": 1.16, "density_g_per_cm3": 10.19, "volume_Å3_per_atom": 25.12, "magnetic_order": "none", "formation_energy_with_spin_orbit_eV_per_atom": -0.823, "band_gap_with_spin_orbit_eV": 0.0, "states_at_fermi_level_with_spin_orbit_per_eV_per_atom": 0.49, "dimensions_of_bonding": 3, "is_polar": false, "nearest_neighbours_Å": {"Pt–Sb": 2.65, "Ba–Pt": 3.35}, "neighbours": {"Ba": "8 Pt (2 at 3.35, 4 at 3.65 and 2 at 3.95 Å) and 10 Sb (4 at 3.55, 2 at 3.82 and 4 at 4.03 Å)", "Pt": "4 Sb (2 at 2.65, 1 at 2.74 and 1 at 2.75 Å), 2 Pt at 2.87 Å and 4 Ba (1 at 3.35, 2 at 3.65 and 1 at 3.95 Å)", "Sb": "4 Pt (2 at 2.65, 1 at 2.74 and 1 at 2.75 Å), 3 Sb (1 at 3.38 and 2 at 3.57 Å) and 5 Ba (2 at 3.55, 1 at 3.82 and 2 at 4.03 Å)"}, "lowest_mixture_of_other_formulas": [{"formula": "BaPt4Sb6", "space_group": "C2/c", "share_of_atoms": 0.478, "formation_energy_eV_per_atom": -0.71, "structure_is_by_analogy": true}, {"formula": "BaPtSb", "space_group": "P-6m2", "share_of_atoms": 0.417, "formation_energy_eV_per_atom": -1.071, "structure_is_from": "the Materials Project"}, {"formula": "BaPt5", "space_group": "P6/mmm", "share_of_atoms": 0.104, "formation_energy_eV_per_atom": -0.543, "structure_is_from": "the Materials Project"}], "energy_above_that_mixture_meV_per_atom": -10}, "measured": ["Measured on BaPt2Sb2 (monoclinic variant of CaBe2Ge2 type, C2/m): Sommerfeld coefficient 1.72 mJ/(K²·mol of atoms) (polycrystal).", "Measured on BaPt2Sb2 (CaBe2Ge2 type, P4/nmm): band gap 0 eV (a metal, no gap)."], "structure": {"cell": {"a": 11.905, "b": 4.629, "c": 4.982, "beta": 113.82}, "sites": [["Ba", "2a", 0, 0, 0], ["Pt", "4i", 0.243, 0, 0.824], ["Sb", "4i", 0.3487, 0, 0.4275]], "relaxed_in": "r²SCAN+rVV10", "before_relaxation": {"source": "a guess, made by putting other elements into another crystal's structure, and relaxing or resizing it with learned potentials", "space_group": "C2/m", "cell": {"a": 12.16, "b": 4.646, "c": 4.96, "beta": 113.64}, "sites": [["Ba", "2a", 0, 0, 0], ["Pt", "4i", 0.2436, 0, 0.8239], ["Sb", "4i", 0.3457, 0, 0.4222]]}}, "notes_on_the_results": {"notes": ["The crystal lies 41 meV per atom above another structure of this formula, one from our own calculations in space group C2/m too but with its atoms arranged differently. That structure has a formation energy of −0.894 eV per atom and 24.0 Å³ per atom, and is listed with 10 atoms in its primitive cell. On its own mesh of k-points, that structure's gap is zero in r²SCAN+rVV10.", "The relaxed crystal is itself among the listed phases, one built by analogy with a form of BaRh₂As₂.", "No lower state came from starting with parallel or opposed spins."], "on_the_method": {"known_error": "On compounds with a large volume per atom in our tests, it missed measured formation enthalpies by 0.06 eV per atom and volumes by 1.7% on average. Its competing phases and elements may have used any of our builds. Put on one zero, their energies agreed within 0.13 meV per atom in nine of ten, but about one magnetic run in fifty ended in another state."}}, "run_times": {"relaxation_and_ground_state": ["The learned potential PET-MAD, first guess at the structure, which DFT may not use (5 atoms): 14 s on 4 vCPUs (AMD EPYC).", "Our DFT code, r²SCAN+rVV10 single point, 6 runs (5 atoms): from 10 s to 21 s (both of those: 256 k-points, spin-polarised, light settings) on 4 vCPUs (Intel Xeon), summing to 85 s.", "Our DFT code, r²SCAN+rVV10 single point, 5 runs: from 9 s (5 atoms, 768 k-points) to 17 s (10 atoms, 128 k-points, spin-polarised, light settings) on 16 vCPUs (Intel Xeon), summing to 62 s.", "Our DFT code, r²SCAN+rVV10 relaxation, 2 runs (5 atoms): 17 s (320 k-points, 6 steps) and 24 s (768 k-points, 5 steps) on 16 vCPUs (Intel Xeon).", "Our DFT code, r²SCAN+rVV10 single point with band energies (5 atoms, 384 k-points, bands at 468 k-points): 22 s on 16 vCPUs (Intel Xeon).", "Our DFT code, r²SCAN+rVV10 single point with density of states (5 atoms, 147 k-points, 1,176-point k-mesh for the density of states): 10 s on 16 vCPUs (Intel Xeon).", "Our DFT code, r²SCAN+rVV10+SOC single point with density of states (5 atoms, 147 k-points, 1,176-point k-mesh for the density of states): 41 s on 16 vCPUs (Intel Xeon).", "Together these used 54 vCPU-minutes."]}}